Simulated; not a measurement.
{"formula": "La2N2Te", "space_group": "C2/c", "property": "relaxed structure and formation energy", "method": {"name": "r²SCAN", "program": "dft", "known_error": "On compounds other than oxides and halides in our tests, it missed measured formation enthalpies by 0.06 eV per atom and volumes by 1.6% on average. Its competing phases and elements may have used one too. Put on one zero, their energies agreed within 0.13 meV per atom in nine of ten, but about one magnetic run in fifty ended in another state."}, "notes": ["A learned potential took the relaxation's first steps, and DFT finished it. No distortion of lower symmetry was looked for, except any that an order of spins or orbitals brings, so the crystal may be unstable against one.", "The values with spin–orbit coupling rest on a further run, with no atom moved. All the others leave it out.", "The hull is built from a list of measured and predicted phases of these elements, in the same method. Most of those were relaxed by a learned potential and then loosely by DFT, which in a few left the potential's cell as it was.", "The formation energy is relative to double hcp La, N₂ molecules and trigonal Te.", "Our list of phases has no other structure of this formula, so none was compared."], "caution": "Some of these results are doubtful; see the notes after them.", "values": {"formation_energy_eV_per_atom": -1.535, "energy_above_hull_meV_per_atom": 32, "cohesive_energy_eV_per_atom": 5.48, "band_gap_eV": 0.87, "gap_is_direct": false, "least_direct_gap_eV": 1.02, "density_g_per_cm3": 6.53, "volume_Å3_per_atom": 22.04, "magnetic_order": "none", "formation_energy_with_spin_orbit_eV_per_atom": -1.532, "band_gap_with_spin_orbit_eV": 0.87, "least_direct_gap_with_spin_orbit_eV": 1.01, "dimensions_of_bonding": 3, "is_polar": false, "nearest_neighbours_Å": {"N–N": 1.38, "La–N": 2.3, "La–Te": 3.28}, "neighbours": {"La": "5 N (1 at 2.30 and 4 at 2.60 to 2.97 Å) and 3 Te (1 at 3.28, 1 at 3.31 and 1 at 3.34 Å)", "N": "1 N at 1.38 Å and 5 La (1 at 2.30 and 4 at 2.60 to 2.97 Å)", "Te": "6 La (2 at 3.28, 2 at 3.31 and 2 at 3.34 Å)"}, "shortest_distances_of_other_pairs_Å": {"La–La": 3.65}, "lowest_mixture_of_other_formulas": [{"formula": "La4N2Te3", "space_group": "Pnma", "share_of_atoms": 0.6, "formation_energy_eV_per_atom": -1.913, "structure_is_from": "the Materials Project"}, {"formula": "LaN2", "space_group": "C2/c", "share_of_atoms": 0.4, "formation_energy_eV_per_atom": -1.047, "structure_is_from": "OQMD"}], "energy_above_that_mixture_meV_per_atom": 32}, "structure": {"cell": {"a": 14.882, "b": 4.364, "c": 6.896, "beta": 100.18}, "sites": [["La", "8f", 0.1545, 0.2212, 0.1512], ["N", "8f", 0.2258, 0.3705, 0.5306], ["Te", "4e", 0, 0.7254, 0.25]], "relaxed_in": "r²SCAN", "before_relaxation": {"source": "a calculated one from the Alexandria database", "space_group": "C2/c", "cell": {"a": 14.862, "b": 4.376, "c": 6.904, "beta": 100.08}, "sites": [["La", "8f", 0.1542, 0.2231, 0.1506], ["N", "8f", 0.226, 0.3706, 0.5306], ["Te", "4e", 0, 0.7251, 0.25]]}}, "notes_on_the_results": {"notes": ["Through its 5 N and 3 Te, La shares faces with 4 La, edges with 10 La, and corners with 3 La.", "No moments survive from a start with parallel spins.", "The band gap is indirect, from a point near k = (1, 0.44, 0) to the zone-boundary point k = (1, 0, 0). The least direct gap lies at a point near k = (1, 0.44, 0). Here k is in the reciprocal axes of the conventional cell.", "Without spin–orbit coupling, a narrow gap in r²SCAN of a compound of Sb, Te, Hg or Tl can be too wide as well as too narrow."]}, "run_times": {"relaxation_and_ground_state": ["The learned potential PET-MAD, first guess at the structure, which DFT may not use (10 atoms): 13 s on 4 vCPUs (AMD EPYC).", "r²SCAN single point, 4 runs (10 atoms): from 10 s (72 k-points) to 22 s (192 k-points) on 4 vCPUs (AMD EPYC), summing to 62 s.", "r²SCAN relaxation (10 atoms, 120 k-points, 7 steps): 9 s on 16 vCPUs (AMD EPYC).", "r²SCAN single point with band energies (10 atoms, 120 k-points, bands at 169 k-points): 13 s on 16 vCPUs (AMD EPYC).", "r²SCAN single point with band energies, 2 runs (10 atoms, 120 k-points): 19 s (bands at 15 k-points) and 27 s (bands at 38 k-points) on 4 vCPUs (AMD EPYC).", "r²SCAN+SOC single point with band energies (10 atoms, 72 k-points, bands at 11 k-points): 14 s on 16 vCPUs (AMD EPYC).", "Together these used 18 vCPU-minutes."]}}